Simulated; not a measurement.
{"material": "amorphous SiO₂/largely crystalline HfO₂ with an oxide layer of 50% Po and 50% Ti", "family": "dipole layers between amorphous silica and largely crystalline hafnia", "design": {"dopant": "Po", "codopant": "Ti", "share": 50}, "added_cations_1e14_per_cm2": {"Po": 3.63, "Ti": 3.63}, "method": "Learned potentials made this structure. NEP89 quenched the two films, and PET-MAD relaxed them, and then, with every mass set to 25 u, melted the middle of the stack at 5000 K, held it at 3200 K for 4.5 ps, cooled it to 1400 K in 9 ps and then to 100 K, and relaxed it. r²SCAN at 500 eV (PAW, Γ point, dipole correction) then relaxed it for up to 12 steps, towards 0.12 eV/Å. Atoms tagged 0 stayed where the potentials put them, and those tagged 2 moved as one body. The undoped stacks' and crystalline oxides' values were calculated beforehand in the DFT code, with the same PAW files. A threshold shift is the vacuum step of a blank, which is the same stack with a layer of HfO₂, less this stack's.", "check_against_measurements": "This method missed its check: for six elements, differences between mean shifts were 0.32 V off, where 0.25 was allowed and predicting no change gives 0.44. That supports a large change's direction, and not its size. The other quantities are unchecked. No measured shift was compared for Po. Measured with Ti alone, in other stacks: about +0.25 V for 1 nm of its oxide (Maeng et al., Applied Physics Letters 96, 082905, 2010).", "limits": "There is no silicon channel, gate metal or fixed charge, and the layer was put at the interface by hand. The potentials have no explicit long-range electrostatics. PET-MAD's energies favour large dipoles more than r²SCAN's do, so it probably exaggerates differences between layers. The slab's free faces can set its gap. The melt's height is fixed by an assumed volume for each oxide, which the added thickness mostly repeats.", "note": "This is one small glass. Its step scatters from glass to glass by 0.6 to 1.2 V, depending on the layer, so only the mean of many is a prediction. A state's shares are as the DFT code divides it among the atoms, and another division would give other shares.", "zero_of_the_shifts": "The blank only adds HfO₂ to HfO₂, which should shift nothing, yet its vacuum step lies 0.26 ± 0.05 V from that of the stack with no layer, for an unknown cause. So the zero of these shifts is unsure by about that much, and those from the blank were mostly more negative than the measured ones.", "threshold_shift_of_all_cells_V": {"mean": -0.823, "standard_error": 0.069, "cells": 125, "mean_from_the_stack_with_no_layer": -0.55}, "r2SCAN": {"vacuum_step_hafnia_less_silica_eV": -1.615, "slab_gap_eV": 3.113, "highest_filled_state_shares": {"Si": 0.0, "O": 0.92, "Hf": 0.04, "Po": 0.03, "Ti": 0.0}, "lowest_empty_state_shares": {"Si": 0.01, "O": 0.21, "Hf": 0.02, "Po": 0.02, "Ti": 0.75}, "threshold_shift_V": -0.467, "largest_force_left_eV_per_angstrom": 0.391, "dopants": {"Po": {"effective_coordination_number": 4.82, "oxygen_bond_angstrom": 2.156, "share_of_its_oxygens_on_Si": 0.3, "share_of_its_oxygens_on_Hf": 0.6}, "Ti": {"effective_coordination_number": 4.41, "oxygen_bond_angstrom": 1.884, "share_of_its_oxygens_on_Si": 0.35, "share_of_its_oxygens_on_Hf": 0.41}}, "Si_O_Si_bridges": 42, "oxygens_on_one_Si": 12, "O_O_bonds": 0}, "structure_from_the_learned_potentials": {"cell_angstrom": [10.5, 10.5, 29.0], "elements": "Si Si Si O O Si O Si O O O O O Si O Si O Si O O O Si O O Si O O O O O Si Si Si O Si Si O Si O O O O Si O Si O O O O O Si Si O O O Si Si O O O Si O O Si O O O O O O O O Hf O O O Hf O O O O O O O O O O O Hf Hf O O O O Hf O Hf Hf Hf Hf Hf O O O O Hf O Hf O Hf Hf O O O O Hf O O Hf O Hf Hf Hf O O Hf Hf O Hf Hf O O O O Hf O O O O O O O O O O Po Ti O O O O Po O O Po Po O O O Ti O Ti O O O Ti O O", "tags": "100000100111101010100010000011111100110000011010001111111110111101101000122212212212222111111221112121211212122211211122211221112212212111221221111111111111111111111111", "positions_angstrom": [[4.118, 5.711, 11.618], [4.351, 6.326, 8.706], [2.448, 8.462, 7.857], [2.838, 4.144, 6.017], [7.627, 9.33, 5.159], [5.653, 1.527, 7.606], [5.186, 0.724, 8.911], [7.677, 0.293, 5.854], [6.146, 0.677, 6.287], [7.217, 2.737, 12.86], [7.096, 7.803, 14.791], [3.757, 6.401, 10.198], [5.054, 6.852, 12.264], [7.079, 5.138, 5.959], [9.258, 8.728, 13.536], [1.261, 4.443, 6.267], [0.332, 2.766, 9.926], [0.442, 7.311, 6.208], [5.188, 8.965, 10.323], [1.574, 8.473, 6.474], [0.241, 3.421, 5.466], [9.214, 2.897, 5.782], [1.857, 8.901, 11.852], [8.537, 1.519, 5.123], [8.112, 7.9, 5.789], [5.745, 7.101, 8.548], [7.882, 7.853, 7.41], [10.353, 6.924, 7.658], [9.689, 1.985, 12.088], [4.054, 3.223, 13.965], [9.968, 6.796, 9.324], [0.851, 9.048, 10.556], [8.978, 5.104, 14.777], [0.223, 5.509, 9.971], [7.291, 6.694, 8.399], [4.309, 4.074, 6.695], [4.391, 9.298, 12.687], [8.014, 7.684, 13.47], [3.362, 9.729, 8.205], [4.557, 2.524, 7.008], [8.149, 4.062, 5.398], [8.451, 0.153, 7.271], [8.473, 1.536, 8.14], [10.1, 8.026, 10.425], [4.264, 10.088, 9.528], [7.405, 5.312, 7.551], [1.555, 8.512, 9.196], [3.285, 7.091, 7.771], [7.002, 2.208, 8.21], [9.685, 7.836, 5.355], [5.476, 8.37, 11.839], [8.668, 2.253, 13.308], [8.354, 6.543, 9.573], [2.957, 5.218, 12.686], [8.699, 6.143, 13.52], [10.189, 8.852, 14.881], [2.998, 10.067, 12.158], [8.831, 1.198, 9.659], [0.204, 7.386, 15.206], [4.376, 4.826, 8.13], [10.092, 1.504, 10.599], [4.809, 4.24, 11.387], [0.43, 0.12, 10.604], [1.013, 4.171, 9.473], [0.984, 4.418, 7.886], [2.497, 4.036, 10.069], [2.587, 6.39, 18.187], [9.368, 2.627, 7.38], [7.058, 8.304, 12.243], [7.318, 6.586, 5.225], [1.026, 5.926, 5.629], [5.529, 4.662, 5.77], [1.208, 9.894, 19.857], [3.771, 6.574, 22.055], [6.258, 1.327, 23.814], [3.771, 10.073, 22.056], [6.459, 3.154, 19.75], [6.3, 6.574, 21.857], [1.053, 6.57, 21.878], [2.682, 2.728, 18.667], [6.257, 4.825, 23.811], [3.458, 1.32, 23.875], [5.196, 1.322, 20.172], [8.698, 8.321, 23.877], [1.012, 4.82, 23.834], [6.258, 8.33, 23.807], [9.027, 3.067, 22.062], [4.894, 8.153, 16.166], [6.567, 10.172, 19.691], [1.282, 6.327, 16.47], [5.024, 4.752, 20.207], [7.545, 4.798, 19.604], [7.732, 8.341, 19.948], [6.3, 10.081, 21.853], [2.31, 6.571, 23.458], [5.219, 8.379, 20.147], [1.132, 6.49, 19.762], [6.381, 6.588, 16.236], [10.145, 1.318, 22.357], [9.385, 1.209, 18.366], [7.551, 10.072, 23.442], [5.096, 5.352, 15.244], [1.054, 10.072, 21.876], [10.36, 4.944, 15.731], [2.35, 4.804, 19.978], [2.309, 3.069, 23.457], [10.373, 4.877, 20.263], [10.142, 4.818, 22.36], [7.972, 10.135, 18.149], [7.55, 6.571, 23.444], [2.309, 10.071, 23.458], [9.027, 10.069, 22.06], [0.032, 6.848, 18.047], [0.94, 9.855, 14.686], [6.302, 3.07, 21.854], [1.003, 3.272, 19.728], [2.575, 0.656, 13.255], [8.443, 1.894, 16.633], [7.55, 3.068, 23.443], [3.458, 8.321, 23.874], [4.889, 4.823, 22.338], [3.758, 4.646, 18.508], [6.615, 6.533, 19.622], [1.055, 3.065, 21.875], [3.773, 3.072, 22.058], [9.09, 8.358, 18.402], [4.05, 1.348, 18.011], [2.721, 6.672, 14.882], [4.888, 8.325, 22.336], [4.89, 1.323, 22.337], [2.887, 10.402, 18.907], [1.014, 8.322, 23.834], [8.696, 4.818, 23.875], [5.366, 10.26, 18.061], [10.143, 8.321, 22.36], [7.577, 7.132, 17.796], [10.367, 8.252, 20.232], [10.447, 9.971, 18.374], [1.014, 1.322, 23.834], [8.7, 1.317, 23.876], [0.184, 1.344, 20.138], [9.028, 6.57, 22.065], [3.457, 4.822, 23.872], [0.442, 1.238, 16.502], [2.163, 8.457, 16.79], [3.276, 8.629, 15.089], [3.517, 4.887, 14.787], [5.241, 6.172, 18.084], [10.329, 3.111, 18.036], [3.23, 0.904, 16.19], [5.225, 3.083, 18.085], [3.162, 3.051, 11.864], [1.181, 2.725, 14.763], [8.714, 0.889, 14.193], [3.803, 8.398, 18.444], [7.547, 0.188, 15.768], [9.224, 9.253, 16.142], [4.811, 1.642, 11.968], [5.854, 1.002, 14.729], [5.57, 2.21, 13.462], [7.742, 5.204, 15.766], [10.306, 2.865, 16.037], [9.174, 3.488, 14.294], [7.812, 1.596, 19.649], [3.227, 0.152, 10.643], [1.771, 1.034, 15.087], [2.703, 4.606, 16.432], [2.367, 8.182, 19.993]]}, "structure_after_r2SCAN": {"cell_angstrom": [10.5, 10.5, 29.0], "elements": "Si Si Si O O Si O Si O O O O O Si O Si O Si O O O Si O O Si O O O O O Si Si Si O Si Si O Si O O O O Si O Si O O O O O Si Si O O O Si Si O O O Si O O Si O O O O O O O O Hf O O O Hf O O O O O O O O O O O Hf Hf O O O O Hf O Hf Hf Hf Hf Hf O O O O Hf O Hf O Hf Hf O O O O Hf O O Hf O Hf Hf Hf O O Hf Hf O Hf Hf O O O O Hf O O O O O O O O O O Po Ti O O O O Po O O Po Po O O O Ti O Ti O O O Ti O O", "tags": "100000100111101010100010000011111100110000011010001111111110111101101000122212212212222111111221112121211212122211211122211221112212212111221221111111111111111111111111", "positions_angstrom": [[3.878, 5.873, 11.742], [4.351, 6.326, 8.706], [2.448, 8.462, 7.857], [2.838, 4.144, 6.017], [7.627, 9.33, 5.159], [5.653, 1.527, 7.606], [5.196, 0.736, 8.92], [7.677, 0.293, 5.854], [6.146, 0.677, 6.287], [7.143, 2.996, 12.352], [6.781, 8.041, 14.628], [3.801, 6.388, 10.214], [4.535, 7.172, 12.467], [7.079, 5.138, 5.959], [8.917, 9.005, 13.368], [1.261, 4.443, 6.267], [0.416, 2.77, 9.941], [0.442, 7.311, 6.208], [4.913, 8.987, 10.326], [1.574, 8.473, 6.474], [0.241, 3.421, 5.466], [9.214, 2.897, 5.782], [1.896, 9.025, 11.816], [8.537, 1.519, 5.123], [8.112, 7.9, 5.789], [5.745, 7.101, 8.548], [7.882, 7.853, 7.41], [10.353, 6.924, 7.658], [9.682, 2.122, 12.058], [3.632, 3.436, 13.97], [9.971, 6.798, 9.322], [0.83, 9.082, 10.546], [8.582, 5.324, 14.626], [0.247, 5.522, 9.976], [7.291, 6.694, 8.399], [4.309, 4.074, 6.695], [4.318, 9.691, 12.688], [7.74, 7.893, 13.34], [3.362, 9.729, 8.205], [4.557, 2.524, 7.008], [8.149, 4.062, 5.398], [8.451, 0.153, 7.271], [8.473, 1.536, 8.14], [10.11, 8.025, 10.44], [4.171, 10.19, 9.509], [7.405, 5.312, 7.551], [1.551, 8.546, 9.197], [3.285, 7.091, 7.771], [7.002, 2.208, 8.21], [9.685, 7.836, 5.355], [5.197, 8.545, 11.868], [8.469, 2.482, 13.076], [8.361, 6.543, 9.569], [2.56, 5.39, 12.6], [8.411, 6.368, 13.372], [9.79, 9.233, 14.74], [2.906, 10.333, 12.069], [8.832, 1.247, 9.664], [-0.202, 7.764, 15.102], [4.376, 4.826, 8.13], [10.088, 1.556, 10.598], [4.699, 4.461, 11.817], [0.384, 0.146, 10.624], [1.05, 4.198, 9.464], [0.984, 4.418, 7.886], [2.536, 4.08, 10.062], [2.148, 6.783, 18.02], [9.368, 2.627, 7.38], [6.787, 8.334, 12.067], [7.318, 6.586, 5.225], [1.026, 5.926, 5.629], [5.529, 4.662, 5.77], [0.771, 10.283, 19.675], [3.318, 6.981, 21.872], [5.806, 1.734, 23.631], [3.319, 10.48, 21.874], [6.008, 3.577, 19.58], [5.848, 6.981, 21.675], [0.601, 6.977, 21.696], [2.276, 3.1, 18.577], [5.805, 5.232, 23.629], [3.006, 1.727, 23.692], [4.726, 1.711, 19.964], [8.246, 8.729, 23.695], [0.56, 5.227, 23.652], [5.806, 8.737, 23.625], [8.575, 3.474, 21.88], [4.448, 8.418, 15.902], [6.092, 10.538, 19.499], [0.811, 6.654, 16.344], [4.588, 5.16, 20.034], [7.101, 5.203, 19.418], [7.285, 8.735, 19.738], [5.848, 10.488, 21.671], [1.857, 6.978, 23.275], [4.758, 8.776, 19.943], [0.688, 6.896, 19.597], [5.966, 6.884, 16.049], [9.693, 1.726, 22.175], [8.91, 1.6, 18.258], [7.098, 10.479, 23.259], [4.616, 5.612, 15.176], [0.602, 10.479, 21.694], [9.933, 5.25, 15.6], [1.914, 5.211, 19.823], [1.857, 3.476, 23.275], [9.938, 5.268, 20.068], [9.69, 5.226, 22.177], [7.506, 10.546, 17.958], [7.098, 6.978, 23.262], [1.857, 10.478, 23.276], [8.575, 10.477, 21.878], [-0.421, 7.24, 17.883], [0.58, 10.183, 14.493], [5.85, 3.477, 21.672], [0.584, 3.662, 19.581], [2.314, 0.923, 13.085], [8.128, 2.235, 16.449], [7.098, 3.475, 23.261], [3.006, 8.728, 23.691], [4.437, 5.23, 22.156], [3.305, 5.032, 18.346], [6.158, 6.93, 19.447], [0.602, 3.472, 21.693], [3.321, 3.479, 21.876], [8.638, 8.761, 18.188], [3.63, 1.736, 17.888], [2.221, 6.849, 14.74], [4.436, 8.732, 22.153], [4.438, 1.73, 22.155], [2.426, 10.787, 18.694], [0.561, 8.729, 23.652], [8.244, 5.225, 23.693], [4.918, 10.622, 17.861], [9.691, 8.728, 22.177], [7.147, 7.487, 17.592], [9.918, 8.66, 20.042], [9.994, 10.384, 18.198], [0.562, 1.73, 23.652], [8.248, 1.725, 23.694], [-0.271, 1.74, 19.976], [8.576, 6.978, 21.883], [3.004, 5.23, 23.69], [0.126, 1.533, 16.27], [1.79, 8.799, 16.564], [2.802, 8.783, 14.833], [3.049, 5.066, 14.737], [4.783, 6.588, 17.918], [9.977, 3.422, 17.838], [2.89, 1.25, 16.032], [4.795, 3.494, 17.911], [2.82, 3.189, 11.974], [0.889, 3.064, 14.575], [8.378, 1.138, 13.987], [3.364, 8.775, 18.215], [7.144, 0.65, 15.544], [8.793, 9.664, 15.962], [4.542, 1.94, 12.002], [5.818, 2.018, 14.635], [5.442, 2.96, 13.156], [7.282, 5.433, 15.535], [10.008, 3.158, 15.876], [8.844, 3.722, 14.136], [7.343, 1.999, 19.489], [3.137, 0.388, 10.554], [1.459, 1.346, 14.93], [2.21, 4.871, 16.385], [1.932, 8.581, 19.781]]}, "run_times": ["melt and quench of 2 cells with the learned potential PET-MAD, 64 runs (168 atoms): 2,137 to 4,847 s each on 4 vCPUs (AMD EPYC, Intel Xeon).", "r²SCAN relaxation, 127 runs (168 atoms): 443 to 2,405 s each on 16 vCPUs (AMD EPYC, Intel Xeon).", "HSE06 single point, 4 runs (168 atoms): 873 to 1,854 s each on 16 vCPUs (AMD EPYC, Intel Xeon)."]}